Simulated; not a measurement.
{"series": "the vacancy at site 80 in a stack of amorphous HfO₂ on amorphous SiO₂, and in stacks of the same bonding, by the share of Zr among Hf and Zr", "what_changes": "the share of Zr among Hf and Zr", "about": "These values are gathered from the members' own records, and the series may have further members that aren't given here. A pair of members is compared in the methods that have both. The methods disagree on it if two put it in opposite orders, each by more than any stated margin, and it's otherwise too close to tell if one is within that margin. Signs are counted likewise. A percentage is null where the mean size is within the margin. Agreement between methods doesn't show that they're right.", "quantities": [{"quantity": "the level +2/+1, in eV over the valence edge that each member names", "methods_and_checks": ["Plane-wave PAW DFT, with waves that fade out about a cutoff of 510 eV and end at 561, the one k-point (¼, ¼, ¼) and 0.01 eV of Gaussian smearing. The meta-GGA r²SCAN and the screened hybrid HSE06 each relaxed all the atoms, at a fixed lattice. Each cell is a periodic stack of 200 to 350 atoms or so, and a charge's images are corrected for in a model of layered dielectrics. Each charge has the lowest form that a search found near that site with the charge kept at the defect. Where a level lies outside the stack's gap, one of its charges is only metastable, and may lie several eV over a form that gives its carrier to the bands. A layer's band edges are calculated apart, in the same functional on a k-mesh, and lined up by the potential at its inner atoms. They are the bulk material's, and lack a thin layer's confinement, though a monolayer's are those of the lone sheet. A crystal's have r²SCAN's shift from spin–orbit coupling, which nothing else has, and a glass's lie in the tails of its bands. Against 10 measured levels of dangling bonds at Si and SiC under SiO₂, HSE06 was 0.58 eV off on average (28% of the gap). That failed our check, as it did no better between like cases than predicting no change. On Si its +1/0 levels were on average 0.31 eV too low (28%), and its 0/−1 levels 0.13 eV too high (12%). On SiC those of a C adatom over a second-layer C, which may not be the measured centre, were 2.01 eV too high (62%). Against 46 measured levels of main-group defects in bulk crystals, placed in the middle of such stacks' channels, HSE06 gave a value for 43, and was 0.13 eV off on average (7% of the gap). That missed our marks, but beat predicting no change between like cases. Against 24 measured levels of transition metals placed likewise, HSE06 was 0.18 eV off on average (13% of the gap). That passed our check. Against 9 measured levels in insulators, which are less surely assigned, HSE06 gave a value for 7, and was 0.54 eV off on average (8% of the insulator's calculated gap), mostly too low. That missed our marks, but beat predicting no change between like cases. Against 36 measured valence offsets at insulators, HSE06 was 0.73 eV off on average (36% of their size), mostly too low. That missed our marks, but beat predicting no change between like cases. HSE06's isotropic hyperfine couplings were a median of 22% from 9 measured ones. That missed our marks, but beat predicting no change between like cases. No vacancy was annealed. An ionic glass can close up around an ionised one, so charge +2 may reach lower forms, which would raise its levels. In two bulk cells of amorphous IGZO, anneals gained 0.5 to 0.9 eV, though much of that may have been the glass's own ageing."], "members": [{"member": "0%: a vacancy of O, 2.7 Å into the amorphous HfO₂ from interface 1, amorphous HfO₂ under amorphous SiO₂ (at O80, which was bonded to three Hf), from the valence edge of amorphous HfO₂", "note": "In HSE06's charge +2 the stack has rebonded well beyond the defect, and an atom over 5 Å away has moved by over 1 Å. Its energy and levels include that rearrangement. In HSE06's charge +2 and +1 the atoms that have moved or rebonded reach nearly or right across the cell, so that form may need its own periodic images. ", "HSE06": 4.07, "HISS": 4.66, "TASK": 3.67, "r²SCAN": 3.29}, {"member": "50%: a vacancy of O, 2.7 Å into the amorphous Hf₀.₅Zr₀.₅O₂ from interface 1, amorphous Hf₀.₅Zr₀.₅O₂ under amorphous SiO₂ (at O80, which was bonded to two Hf and one Zr), from the valence edge of amorphous Hf₀.₅Zr₀.₅O₂", "note": "In HSE06 these two charges are never the lowest together. In HSE06 these atoms have left their sites in the clean stack, by up to 1.5 Å: in charge +2 and +1, Zr3. The energies and levels of such a charge include that rearrangement. In HSE06's charge +2 and +1 the atoms that have moved or rebonded reach nearly or right across the cell, so that form may need its own periodic images. ", "HSE06": 4.52, "HISS": 5.12, "TASK": 4.24, "r²SCAN": 3.72}, {"member": "100%: a vacancy of O, 2.7 Å into the amorphous ZrO₂ from interface 1, amorphous ZrO₂ under amorphous SiO₂ (at O80, which was bonded to three Zr), from the valence edge of amorphous ZrO₂", "note": "In HSE06 these atoms have left their sites in the clean stack, by up to 2.3 Å: in charge +2, O44 and O72; in charge +1 and 0, Zr24, O44 and O72. The energies and levels of such a charge include that rearrangement. In HSE06's charge +2, +1 and 0 the stack has rebonded well beyond the defect, and an atom over 5 Å away has moved by over 1 Å. Its energy and levels include that rearrangement. In HSE06's charge +2, +1 and 0 the atoms that have moved or rebonded reach nearly or right across the cell, so that form may need its own periodic images. A cell of twice the area gave no check of it. ", "HSE06": 4.42, "HISS": 5.08, "TASK": 3.98, "r²SCAN": 3.62}], "agreement": {"margin": 0.05, "HISS against HSE06": {"on_each_member's_sign": {"agree": 3, "disagree": 0}, "on_each_pair's_order": {"agree": 2, "disagree": 0, "too_close_to_tell": 1}, "mean_difference": 0.617, "mean_absolute_difference_as_percent_of_the_mean_size": 14.2, "mean_absolute_difference_in_changes_between_members_as_percent_of_their_mean_size": 15.6}, "TASK against HSE06": {"on_each_member's_sign": {"agree": 3, "disagree": 0}, "on_each_pair's_order": {"agree": 3, "disagree": 0}, "mean_difference": -0.373, "mean_absolute_difference_as_percent_of_the_mean_size": 8.6, "mean_absolute_difference_in_changes_between_members_as_percent_of_their_mean_size": 35.6}, "r²SCAN against HSE06": {"on_each_member's_sign": {"agree": 3, "disagree": 0}, "on_each_pair's_order": {"agree": 3, "disagree": 0}, "mean_difference": -0.793, "mean_absolute_difference_as_percent_of_the_mean_size": 18.3, "mean_absolute_difference_in_changes_between_members_as_percent_of_their_mean_size": 4.4}}}, {"quantity": "the level +1/0, in eV over the valence edge that each member names", "methods_and_checks": ["Plane-wave PAW DFT, with waves that fade out about a cutoff of 510 eV and end at 561, the one k-point (¼, ¼, ¼) and 0.01 eV of Gaussian smearing. The meta-GGA r²SCAN and the screened hybrid HSE06 each relaxed all the atoms, at a fixed lattice. Each cell is a periodic stack of 200 to 350 atoms or so, and a charge's images are corrected for in a model of layered dielectrics. Each charge has the lowest form that a search found near that site with the charge kept at the defect. Where a level lies outside the stack's gap, one of its charges is only metastable, and may lie several eV over a form that gives its carrier to the bands. A layer's band edges are calculated apart, in the same functional on a k-mesh, and lined up by the potential at its inner atoms. They are the bulk material's, and lack a thin layer's confinement, though a monolayer's are those of the lone sheet. A crystal's have r²SCAN's shift from spin–orbit coupling, which nothing else has, and a glass's lie in the tails of its bands. Against 10 measured levels of dangling bonds at Si and SiC under SiO₂, HSE06 was 0.58 eV off on average (28% of the gap). That failed our check, as it did no better between like cases than predicting no change. On Si its +1/0 levels were on average 0.31 eV too low (28%), and its 0/−1 levels 0.13 eV too high (12%). On SiC those of a C adatom over a second-layer C, which may not be the measured centre, were 2.01 eV too high (62%). Against 46 measured levels of main-group defects in bulk crystals, placed in the middle of such stacks' channels, HSE06 gave a value for 43, and was 0.13 eV off on average (7% of the gap). That missed our marks, but beat predicting no change between like cases. Against 24 measured levels of transition metals placed likewise, HSE06 was 0.18 eV off on average (13% of the gap). That passed our check. Against 9 measured levels in insulators, which are less surely assigned, HSE06 gave a value for 7, and was 0.54 eV off on average (8% of the insulator's calculated gap), mostly too low. That missed our marks, but beat predicting no change between like cases. Against 36 measured valence offsets at insulators, HSE06 was 0.73 eV off on average (36% of their size), mostly too low. That missed our marks, but beat predicting no change between like cases. HSE06's isotropic hyperfine couplings were a median of 22% from 9 measured ones. That missed our marks, but beat predicting no change between like cases. No vacancy was annealed. An ionic glass can close up around an ionised one, so charge +2 may reach lower forms, which would raise its levels. In two bulk cells of amorphous IGZO, anneals gained 0.5 to 0.9 eV, though much of that may have been the glass's own ageing."], "members": [{"member": "0%: a vacancy of O, 2.7 Å into the amorphous HfO₂ from interface 1, amorphous HfO₂ under amorphous SiO₂ (at O80, which was bonded to three Hf), from the valence edge of amorphous HfO₂", "note": "In HSE06's charge +2 the stack has rebonded well beyond the defect, and an atom over 5 Å away has moved by over 1 Å. Its energy and levels include that rearrangement. In HSE06's charge +2 and +1 the atoms that have moved or rebonded reach nearly or right across the cell, so that form may need its own periodic images. ", "HSE06": 4.37, "HISS": 5.06, "TASK": 3.73, "r²SCAN": 3.61}, {"member": "50%: a vacancy of O, 2.7 Å into the amorphous Hf₀.₅Zr₀.₅O₂ from interface 1, amorphous Hf₀.₅Zr₀.₅O₂ under amorphous SiO₂ (at O80, which was bonded to two Hf and one Zr), from the valence edge of amorphous Hf₀.₅Zr₀.₅O₂", "note": "In HSE06 these two charges are never the lowest together. In HSE06 these atoms have left their sites in the clean stack, by up to 1.5 Å: in charge +2 and +1, Zr3. The energies and levels of such a charge include that rearrangement. In HSE06's charge +2 and +1 the atoms that have moved or rebonded reach nearly or right across the cell, so that form may need its own periodic images. ", "HSE06": 4.12, "HISS": 4.75, "TASK": 3.75, "r²SCAN": 3.46}, {"member": "100%: a vacancy of O, 2.7 Å into the amorphous ZrO₂ from interface 1, amorphous ZrO₂ under amorphous SiO₂ (at O80, which was bonded to three Zr), from the valence edge of amorphous ZrO₂", "note": "In HSE06 these atoms have left their sites in the clean stack, by up to 2.3 Å: in charge +2, O44 and O72; in charge +1 and 0, Zr24, O44 and O72. The energies and levels of such a charge include that rearrangement. In HSE06's charge +2, +1 and 0 the stack has rebonded well beyond the defect, and an atom over 5 Å away has moved by over 1 Å. Its energy and levels include that rearrangement. In HSE06's charge +2, +1 and 0 the atoms that have moved or rebonded reach nearly or right across the cell, so that form may need its own periodic images. A cell of twice the area gave no check of it. ", "HSE06": 4.66, "HISS": 5.43, "TASK": 4.23, "r²SCAN": 3.89}], "agreement": {"margin": 0.05, "HISS against HSE06": {"on_each_member's_sign": {"agree": 3, "disagree": 0}, "on_each_pair's_order": {"agree": 3, "disagree": 0}, "mean_difference": 0.697, "mean_absolute_difference_as_percent_of_the_mean_size": 15.9, "mean_absolute_difference_in_changes_between_members_as_percent_of_their_mean_size": 25.9}, "TASK against HSE06": {"on_each_member's_sign": {"agree": 3, "disagree": 0}, "on_each_pair's_order": {"agree": 2, "disagree": 0, "too_close_to_tell": 1}, "mean_difference": -0.48, "mean_absolute_difference_as_percent_of_the_mean_size": 11.0, "mean_absolute_difference_in_changes_between_members_as_percent_of_their_mean_size": 50.0}, "r²SCAN against HSE06": {"on_each_member's_sign": {"agree": 3, "disagree": 0}, "on_each_pair's_order": {"agree": 3, "disagree": 0}, "mean_difference": -0.73, "mean_absolute_difference_as_percent_of_the_mean_size": 16.7, "mean_absolute_difference_in_changes_between_members_as_percent_of_their_mean_size": 20.4}}}, {"quantity": "the formation energy of charge +2, in eV, with atoms exchanged with their elements and the Fermi level at the valence edge that each member names"}, {"quantity": "the formation energy of charge +1, in eV, with atoms exchanged with their elements and the Fermi level at the valence edge that each member names"}, {"quantity": "the formation energy of charge 0, in eV, with atoms exchanged with their elements"}]}